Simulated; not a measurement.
{"formula": "Co2Ni4Pt3", "space_group": "C2/m", "property": "plasma frequency and Fermi velocity", "method": {"name": "r²SCAN", "program": "The DFT code and BoltzTraP2 26.3.1", "known_error": "In our tests on 28 metals, its plasma frequencies missed the measured ones by 13% in the median and were mostly too high, most of all in the magnets Fe and FeSn, at 1.7 and 2.6 times the measured."}, "notes": ["BoltzTraP2 interpolated the bands from 12094 irreducible k-points. The sums over the Fermi surface are at 300 K, without spin–orbit coupling. The plasma frequency is Drude's, unscreened. All electrons are taken to have one mean free path λ, which isn't calculated. Correlations that make electrons heavier are left out.", "These are the figures of the magnetic order that is given, and can change much with that order.", "The remaining notes are on the crystal's structure and ground state.", "r²SCAN puts the magnetic metals Cr, Fe and Co too low in energy beside many of their compounds, so one that has been made can seem unstable, most of all where that element is among its competing phases.", "r²SCAN can give a metal moments that are too large, or that the real one lacks, and can choose the wrong order."], "structure": {"cell": {"a": 11.031, "b": 3.596, "c": 5.895, "beta": 107.95}, "sites": [["Co", "4i", 0.3274, 0, 0.9968], ["Ni", "4i", 0.2193, 0, 0.328], ["Ni", "4i", 0.4394, 0, 0.6693], ["Pt", "2a", 0, 0, 0], ["Pt", "4i", 0.1165, 0, 0.6641]], "relaxed_in": "r²SCAN", "starting_structure": "a calculated one from the Alexandria database"}, "values": {"plasma_frequency_eV": 5.28, "rms_fermi_velocity_1e5_m_per_s": 4.08, "resistivity_times_mean_free_path_1e-16_ohm_m2": 9.12, "lowest_plasma_frequency_eV": 4.78, "highest_plasma_frequency_eV": 5.62, "resistivity_times_mean_free_path_along_best_axis_1e-16_ohm_m2": 8.27, "resistivity_times_mean_free_path_along_worst_axis_1e-16_ohm_m2": 11.0, "spin_polarisation_of_current_percent": 39}, "ground_state": {"method": "r²SCAN", "program": "dft", "energy_above_hull_meV_per_atom": 10, "magnetic_order": "ferromagnetic"}, "notes_on_the_results": {"notes": ["The plasma frequency is 5.62 eV normal to the bc plane, 5.40 along b and 4.78 along c, with a root mean square of 5.28.", "The resistivity times λ is 8.27 × 10⁻¹⁶ Ω m² at 7° from a, 8.53 along b and 11.0 at 7° from the normal to the ab plane, with a harmonic mean of 9.12.", "The mean plasma frequency is 4.40 eV for the majority spin and 2.91 eV for the minority spin, which add in squares. In these sums the two spins have 0.13 and 0.67 states per eV and atom, with root-mean-square velocities of 8.50 and 2.45 × 10⁵ m/s. With one relaxation time, the current's spin polarisation is 39%, in favour of the majority spin."]}, "run_times": {"this_property": ["r²SCAN single point with band energies, 50 runs (9 atoms, 784 k-points, spin-polarised): from 33 s (bands at 320 k-points) to 65 s (bands at 432 k-points) on 16 vCPUs (AMD EPYC), summing to 35 min.", "BoltzTraP2, band interpolation and Boltzmann transport, 3 runs (9 atoms): from 32 s (17 bands, 524 irreducible k-points) to 43 s (17 bands, 1,513 irreducible k-points) on 4 vCPUs (AMD EPYC), summing to 1.8 min.", "BoltzTraP2, band interpolation and Boltzmann transport, 2 runs (9 atoms, 17 bands): 74 s (4,361 irreducible k-points) and 8.4 min (12,094 irreducible k-points) on 32 vCPUs.", "Together these used 15 vCPU-hours."]}}